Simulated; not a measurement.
{"formula": "HgBeSe2", "space_group": "I-42d", "property": "surface energy and band edges", "of": {"face": "(1 0 1)", "termination": "half a plane of Se, with Hg at 0.63 Å beneath it as cut"}, "method": {"name": "r²SCAN on a slab, with HSE06 for the band edges that are marked so", "program": "dft", "known_error": "In our tests on ten faces, ionisation energies were on average 0.4 eV off in HSE06 and 0.8 in r²SCAN, and up to 1.1 and 1.7 too low (MgO), and seven faces' affinities 0.3 and 0.4 eV off on average, and up to 0.9 and 1.2; the surface energy is untested."}, "notes": ["The band edges are the crystal's own, and leave out the face's states in the gap.", "The cut leaves half of one plane on each side, and a face that ends in a whole plane can have very different values.", "The cut breaks 8.5 Hg–Se (2.67 Å) and 2.8 Be–Se (2.25 Å) bonds per nm², for the two new faces together.", "The slab is bare and stoichiometric. A learned potential (PET-OMat) chose its cut and starting positions, from which r²SCAN relaxed it, with its middle held. A reconstruction may have been missed.", "The values leave out spin–orbit coupling.", "The remaining notes are on the crystal's structure and ground state.", "The gap in r²SCAN is typically 20 to 30% too narrow, by our tests."], "caution": "Some of these results are doubtful; see the notes after them.", "values": {"surface_energy_J_per_m2": 0.53, "ionisation_energy_eV": 6.22, "electron_affinity_eV": 4.85, "ionisation_energy_hse06_eV": 6.54, "electron_affinity_hse06_eV": 4.68, "gap_at_face_eV": 0.72, "filled_surface_states_above_valence_top_eV": 0.65, "tensile_surface_stress_averaged_over_directions_N_per_m": 0.0, "outer_atoms_move_out_from_slab_middle_A": {"Se": 0.06}}, "structure": {"cell": {"a": 5.743, "c": 10.849}, "sites": [["Hg", "4a", 0, 0, 0], ["Be", "4b", 0, 0, 0.5], ["Se", "8d", 0.3128, 0.25, 0.125]], "relaxed_in": "r²SCAN", "starting_structure": "a calculated one from the Alexandria database", "slab": {"atoms": 64, "thickness_A": 20.3, "surface_cell": {"a": 5.74, "b": 12.28, "gamma": 90.0}}}, "ground_state": {"method": "r²SCAN", "program": "dft", "energy_above_hull_meV_per_atom": 30, "magnetic_order": "none"}, "notes_on_the_results": {"notes": ["Relaxing moves Hg atoms by up to 1.0 Å, so the values are of a face that has rearranged, and may no longer end as it was cut.", "Another cut of this face gives 0.5 J/m², as the mean of its two sides."]}, "run_times": {"this_property": ["The learned potential PET-OMat, first guess at the structure, which DFT may not use (8 atoms): 8 s on 4 vCPUs (AMD EPYC).", "The learned potential PET-OMat, screening and relaxations of candidate slabs, 3 runs (at most 128 atoms): from 39 s (1 face) to 7.2 min (13 faces) on 16 vCPUs (AMD EPYC), summing to 9.3 min.", "r²SCAN relaxation in a fixed cell, 10 runs (cell with vacuum): from 18 s (24 atoms, 9 k-points, 4 steps) to 90 s (64 atoms, 6 k-points, 7 steps) on 16 vCPUs (AMD EPYC), summing to 8.9 min.", "r²SCAN single point, 16 runs: from 16 s (48 atoms, 4 k-points, cell with vacuum) to 3.5 min (64 atoms, 48 k-points, cell with vacuum) on 16 vCPUs (AMD EPYC), summing to 16 min.", "r²SCAN single point, 8 runs: from 8 s (8 atoms, 54 k-points) to 42 s (48 atoms, 3 k-points, cell with vacuum) on 4 vCPUs (AMD EPYC), summing to 3.5 min.", "r²SCAN single point with band energies, 5 runs (cell with vacuum): from 44 s (40 atoms, 9 k-points, bands at 20 k-points) to 2.9 min (72 atoms, 8 k-points, bands at 18 k-points) on 16 vCPUs (AMD EPYC), summing to 9.0 min.", "r²SCAN single point with band energies (8 atoms, 75 k-points, bands at 1 k-point): 8 s on 4 vCPUs (AMD EPYC).", "HSE06 single point with band energies (8 atoms, 75 k-points, bands at 1 k-point): 27 s on 16 vCPUs (AMD EPYC).", "HSE06 single point, 5 runs (cell with vacuum): from 26 s (24 atoms, 4 k-points) to 2.2 min (48 atoms, 4 k-points) on 16 vCPUs (AMD EPYC), summing to 8.0 min.", "Together these used 14 vCPU-hours.", "These runs were for 5 cuts of its faces together."]}}